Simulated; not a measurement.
{"formula": "Sr4Fe3RuO12", "space_group": "P4/mmm", "property": "relaxed structure and formation energy", "method": {"name": "r²SCAN", "program": "dft", "known_error": "On oxides and halides in our tests, it missed measured formation enthalpies by 0.07 eV per atom and volumes by 1% on average. Its competing phases and elements may have used any of our builds. Put on one zero, their energies agreed within 0.13 meV per atom in nine of ten, but about one magnetic run in fifty ended in another state."}, "notes": ["A learned potential took the relaxation's first steps, and DFT finished it. No distortion of lower symmetry was looked for, except any that an order of spins or orbitals brings, so the crystal may be unstable against one.", "The hull is built from a list of measured and predicted phases of these elements, in the same method. Most of those were relaxed by a learned potential and then loosely by DFT, which in a few left the potential's cell as it was.", "In our tests the cohesive energies of 22 transition metals missed by 0.4 eV per atom on average, and a compound carries its elements' errors in proportion.", "A label such as Fe1 counts that element's sites, in the structure's order.", "Our list of phases has no other structure of this formula, so none was compared.", "Without a U, r²SCAN can turn an insulating oxide or halide with moments into a metal.", "The calculation leaves out spin–orbit coupling, which is strong on Ru, and can change or remove the moments, and with them the order and any gap.", "r²SCAN can give a metal moments that are too large, or that the real one lacks, and can choose the wrong order."], "caution": "Some of these results are doubtful; see the notes after them.", "values": {"formation_energy_eV_per_atom": -2.247, "energy_above_hull_meV_per_atom": 5, "cohesive_energy_eV_per_atom": 5.33, "band_gap_eV": 0.0, "states_at_fermi_level_per_eV_per_atom": 0.03, "unenhanced_sommerfeld_coefficient_mJ_per_K2_per_mol_of_atoms": 0.07, "density_g_per_cm3": 5.78, "volume_Å3_per_atom": 11.64, "magnetic_order": "ferrimagnetic", "kind_of_order_is_decided_in_this_method": true, "net_moment_μB_per_formula_unit": 9.98, "dimensions_of_bonding": 3, "is_polar": false, "nearest_neighbours_Å": {"Fe–O": 1.87, "Ru–O": 1.92, "Sr–O": 2.7}, "neighbours": {"Sr": "12 O (4 at 2.70, 4 at 2.74 and 4 at 2.78 Å) [SrO₁₂ cuboctahedron]", "Fe1": "6 O (2 at 1.87 and 4 at 1.90 Å) [FeO₆ octahedron]", "Fe2 and Fe3": "6 O at 1.94 to 2.00 Å [FeO₆ octahedron]", "Ru": "6 O (4 at 1.92 and 2 at 1.93 Å) [RuO₆ octahedron]", "O1 and O3": "2 Fe at 1.87 to 2.00 Å (180° apart) and 4 Sr at 2.70 to 2.74 Å", "O2 and O4": "1 Ru at 1.92 to 1.93 Å, 1 Fe at 1.94 to 1.96 Å (Ru–O–Fe 180°) and 4 Sr at 2.74 to 2.78 Å"}, "shortest_distances_of_other_pairs_Å": {"Sr–Fe": 3.33, "Sr–Ru": 3.39, "Sr–Sr": 3.76, "Fe–Fe": 3.87, "Fe–Ru": 3.87}, "lowest_mixture_of_other_formulas": [{"formula": "SrFeO3", "space_group": "Pm-3m", "share_of_atoms": 0.5, "formation_energy_eV_per_atom": -2.282, "structure_is_from": "the Materials Project"}, {"formula": "Sr2FeRuO6", "space_group": "I4/m", "share_of_atoms": 0.5, "formation_energy_eV_per_atom": -2.222, "structure_is_from": "our own calculations"}], "energy_above_that_mixture_meV_per_atom": 5}, "structure": {"cell": {"a": 5.486, "c": 7.738}, "sites": [["Sr", "4i", 0, 0.5, 0.2432], ["Fe", "1a", 0, 0, 0], ["Fe", "1b", 0, 0, 0.5], ["Fe", "1c", 0.5, 0.5, 0], ["Ru", "1d", 0.5, 0.5, 0.5], ["O", "2g", 0, 0, 0.2421], ["O", "2h", 0.5, 0.5, 0.2502], ["O", "4j", 0.2451, 0.2451, 0], ["O", "4k", 0.2522, 0.2522, 0.5]], "relaxed_in": "r²SCAN", "before_relaxation": {"source": "a guess, made by putting other elements into another crystal's structure, and relaxing or resizing it with learned potentials", "space_group": "P4/mmm", "cell": {"a": 5.468, "c": 7.793}, "sites": [["Sr", "4i", 0, 0.5, 0.244], ["Fe", "1a", 0, 0, 0], ["Fe", "1b", 0, 0, 0.5], ["Fe", "1c", 0.5, 0.5, 0], ["Ru", "1d", 0.5, 0.5, 0.5], ["O", "2g", 0, 0, 0.2422], ["O", "2h", 0.5, 0.5, 0.2496], ["O", "4j", 0.2465, 0.2465, 0], ["O", "4k", 0.2504, 0.2504, 0.5]]}}, "notes_on_the_results": {"notes": ["The states at the Fermi level are averaged over about 0.1 eV. Its bands overlap so little that this average may be what gives it most of them, so they and the Sommerfeld coefficient are only rough.", "Through its 12 O, Sr shares faces with 6 Sr, 6 Fe and 2 Ru, and corners with 12 Sr. Through its 6 O, Fe1 shares faces with 8 Sr, and corners with 6 Fe (Fe–O–Fe 180°). Through its 6 O, Fe2 shares faces with 8 Sr, and corners with 2 Fe (Fe–O–Fe 180°) and 4 Ru. Through its 6 O, Fe3 shares faces with 8 Sr, and corners with 4 Fe (Fe–O–Fe 180°) and 2 Ru. Through its 6 O, Ru shares faces with 8 Sr, and corners with 6 Fe.", "The formation energy is relative to fcc Sr (ferromagnetic in r²SCAN, unlike the real metal; the moments lower that metal by about 8 meV per Sr atom), ferromagnetic bcc Fe, hcp Ru and O₂ molecules.", "The relaxed crystal is itself among the listed phases, one built by analogy with a form of Sr₄Fe₃MoO₁₂.", "It has no gap, as the valence and conduction bands overlap, by at least 0.03 eV."]}, "run_times": {"relaxation_and_ground_state": ["The learned potential PET-OMat, first guess at the structure, which DFT may not use (20 atoms): 14 s on 4 vCPUs (AMD EPYC).", "r²SCAN single point, 19 runs (20 atoms): from 14 s (108 k-points, light settings) to 48 s (150 k-points, spin-polarised, light settings) on 4 vCPUs (Intel Xeon), summing to 8.9 min.", "r²SCAN single point, 18 runs (spin-polarised): from 16 s (40 atoms, 54 k-points, light settings) to 2.1 min (40 atoms, 256 k-points) on 16 vCPUs (Intel Xeon), summing to 10 min.", "r²SCAN relaxation, 3 runs (spin-polarised): from 20 s (20 atoms, 150 k-points, 8 steps) to 54 s (40 atoms, 54 k-points, 6 steps) on 16 vCPUs (Intel Xeon), summing to 97 s.", "r²SCAN single point with band energies, 4 runs (20 atoms, 512 k-points, spin-polarised): from 30 s (bands at 24 k-points) to 70 s (bands at 326 k-points) on 16 vCPUs (Intel Xeon), summing to 3.4 min.", "Together these used 4.7 vCPU-hours."]}}